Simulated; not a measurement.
{"film": "hydrogenated amorphous silicon, with 10% H", "guest": "Sr", "method": "Plane-wave PAW DFT in our DFT code, at Γ, in fixed periodic cells with one added atom of the guest. Many starts were proposed by a learned potential, and r²SCAN found every structure here, with a cutoff of 330 eV, coarse grids and a held total spin. Energies are single points at those structures, with a free spin and the program's search for lower electronic states, in r²SCAN, r²SCAN+rVV10 and PBEsol at 570 eV, and in HSE06 and DD-PBE0 at 510 eV. (The cutoffs are smooth, and the program's warnings quote their upper ends, 10% higher.) Another method may prefer another site, spin or path than r²SCAN's. DD-PBE0 is PBE0 with 1/ε∞ of exact exchange, here 0.09. A full shell with a wide gap was tested for a magnetic state only in r²SCAN. There is no spin–orbit coupling, and no thermal or zero-point term. A cell's highest filled and lowest empty Kohn–Sham levels are given where they lie at the guest, shifted for its images, which can put them outside the gap.", "cells": "The film is modelled by 6 periodic cells, with no surface, which were chosen from 20 for a low energy, a wide gap and few dangling bonds. First learned NEP potentials quenched them from the melt at a median rate of about 20 K/ps and a chosen density, with springs against gas molecules, and the learned PET-MAD-S 1.6 annealed those. r²SCAN, in an earlier build of our DFT code, then aged each by keeping whichever of over 100 local disturbances lowered it, and r²SCAN+rVV10 relaxed it to zero stress. This record uses 3 of them.", "check_against_measurements": "We found no measured energy of solution or charge level to check these against. Ten ions' bonds in silica, two silicate glasses and As₂Se₃ were a mean of 3.7% from those in X-ray absorption, and mostly too long, which missed our mark of 3%. The measured ions have compensating charges nearby, which these lack, and six are in a glass of another composition.", "known_errors": "Cells scatter by a median 0.14 eV, and in 10 trials another seed's first search moved the stablest energy by a mean of 0.15 eV (each about 6% of a typical one), and at worst by 0.65 eV. In cells four times as large, 9 energies at charge +1 moved by a mean of 0.02 eV (about 1%), 16 at +2 by 0.10 eV (2%), and 10 at higher charges by 0.25 eV (5%), and at worst by 0.53 eV. About a tenth of charged sites have a potential that is centred away from the guest, and can be further off. VASP's r²SCAN, at the same structures, differed from 21 energies of solution by a mean of 0.04 eV (1.5%). A search twice as hard found a site over 0.1 eV lower for 16 of 81 charges, and ended that much higher for 3. Real films have rarer and deeper sites, and other defects, than a few small cells do, and their density may differ.", "film_alone": {"atoms_in_a_cell": {"H": 12, "Si": 108}, "density_g_per_cm3": 2.16, "r²SCAN_permittivity_at_Γ_as_a_median_of_three_cells": {"static": 11.52, "optical": 11.04}, "gap_at_Γ_eV": {"r²SCAN": 1.27, "r²SCAN+rVV10": 1.26, "PBEsol": 1.04, "HSE06": 1.65, "DD-PBE0": 1.51}}, "definitions": "An energy of solution is that of moving one atom from its own crystal (fcc Sr, relaxed in each semilocal method on a dense mesh), or from the vacuum, to the lowest site found in a cell. Any electrons go to or from the middle of that method's gap. A real contact sets another Fermi level, and each eV higher adds the charge × 1 eV, so a negative energy needn't mean that the metal dissolves. A charge is the whole cell's, and needn't be the guest's oxidation state. Its images are corrected by Kumagai and Oba's scheme. Charges from 0 to +2 were tried. A learned potential relaxed over 100 starts in a cell, in its voids and its bonds, and at each charge r²SCAN relaxed the lowest few and some others. The guest replaces no atom, so a slow reaction with the film could end lower. A charge has values only if r²SCAN leaves no loose electron, hole or spin in the film in at least half of the cells, though the film's own bonds may take up or give a pair of electrons. A level under 0 or over the gap lies in a band. Two of the film's atoms count as bonded up to 0.33 Å over their covalent radii's sum, unless both are Si, Ge, B or P and they share two or more N, O or C neighbours. A bond is listed as broken or made only if their distance also changes by over 0.5 Å, and a metal's contacts with metals, Si or Ge aren't listed.", "stablest_charge_at_mid-gap": {"r²SCAN": "0", "r²SCAN+rVV10": "0", "PBEsol": "0", "HSE06": "0", "DD-PBE0": "0"}, "its_mean_energy_of_solution_eV": {"from_its_crystal": {"r²SCAN": -1.87, "r²SCAN+rVV10": -2.1, "PBEsol": -1.9}, "from_the_free_atom": {"r²SCAN": -3.7, "r²SCAN+rVV10": -4.07, "PBEsol": -3.71, "HSE06": -3.21, "DD-PBE0": -3.21}}, "mean_charge_levels_over_the_valence_edge_eV": {"r²SCAN": {"+2/0": 0.55}, "r²SCAN+rVV10": {"+2/0": 0.53}, "PBEsol": {"+2/0": 0.38}, "HSE06": {"+2/0": 0.76}, "DD-PBE0": {"+2/0": 0.64}}, "methods_agree_on": {"the_stablest_charge": true, "the_sign_from_its_crystal": true, "the_sign_from_the_free_atom": true}, "by_charge": {"0": {"mean_from_its_crystal_eV": {"r²SCAN": -1.87, "r²SCAN+rVV10": -2.1, "PBEsol": -1.9}, "mean_from_the_free_atom_eV": {"r²SCAN": -3.7, "r²SCAN+rVV10": -4.07, "PBEsol": -3.71, "HSE06": -3.21, "DD-PBE0": -3.21}, "r²SCAN_lowest_sites": {"cell 1": {"from_its_crystal_eV": -2.09, "film's_bonds_changed": {"broken": {"Si–H": 1, "Si–Si": 1}, "made": {"Si–H": 1}}, "neighbours_Å": "H 2.40, H 2.40, H 2.44, H 2.54, Si 3.08, Si 3.35, Si 3.50", "cell's_moment_μB": 0, "atoms_within_3.6_Å_of_the_guest_xyz": "H 0.24 -2.30 0.61; H 1.02 -0.56 -2.10; H -0.94 1.54 1.65; H 1.51 1.75 -1.05; Si -1.91 0.66 -2.32; Si 0.34 1.94 2.42; Si 1.66 -2.86 0.55; Si 1.97 0.27 2.70; Si 3.12 -1.09 1.16; H -3.45 0.79 0.14; H -1.67 -1.56 2.77"}, "cell 2": {"from_its_crystal_eV": -0.96, "film's_bonds_changed": {"broken": {"Si–Si": 1}}, "neighbours_Å": "Si 2.92, Si 3.05, Si 3.06, Si 3.11, Si 3.25, Si 3.26, Si 3.27, Si 3.31, Si 3.39", "cell's_moment_μB": 0, "atoms_within_3.6_Å_of_the_guest_xyz": "Si 0.89 2.48 1.27; Si -1.84 -0.07 2.43; Si 1.12 -2.58 -1.20; Si 0.68 1.45 -2.67; Si 3.12 0.46 0.79; Si 0.51 -1.09 -3.03; Si 2.71 -1.78 0.43; Si -2.09 -2.19 1.34; Si 1.45 2.91 -0.97; Si -0.62 -3.51 0.00"}, "cell 3": {"from_its_crystal_eV": -2.56, "film's_bonds_changed": {"broken": {"Si–Si": 2}, "made": {"Si–Si": 1}}, "neighbours_Å": "H 2.48, H 2.51, H 2.63, H 2.67, H 2.72, H 2.77, H 2.78, Si 3.25, Si 3.27", "cell's_moment_μB": 0, "atoms_within_3.6_Å_of_the_guest_xyz": "H -0.88 0.67 2.22; H -0.19 2.50 -0.01; H 0.54 -2.37 1.01; H -1.09 -2.03 -1.36; H -1.78 -1.07 1.75; H 0.77 -1.32 -2.31; H -2.62 0.74 0.53; Si -1.00 1.32 -2.80; Si 3.07 0.88 -0.71; Si -0.09 3.06 -1.45; Si -2.58 -1.83 -1.22; Si 0.49 -0.38 -3.45; Si -2.83 -1.92 1.08"}}}, "+2": {"mean_from_its_crystal_eV": {"r²SCAN": -1.69, "r²SCAN+rVV10": -1.9, "PBEsol": -1.62}, "mean_from_the_free_atom_eV": {"r²SCAN": -3.52, "r²SCAN+rVV10": -3.87, "PBEsol": -3.43, "HSE06": -3.08, "DD-PBE0": -2.98}, "r²SCAN_lowest_sites": {"cell 1": {"from_its_crystal_eV": -1.5, "charge_correction_in_that_eV": 0.72, "film's_bonds_changed": "none", "neighbours_Å": "H 2.44, H 2.54, H 2.61, H 2.61, H 2.69, Si 3.34, Si 3.39", "cell's_moment_μB": 0, "atoms_within_3.6_Å_of_the_guest_xyz": "H -0.56 -1.78 1.58; H -0.03 0.28 -2.53; H -2.32 0.18 1.19; H -2.23 0.72 -1.15; H 1.46 -2.12 -0.79; Si 2.18 2.07 1.45; Si 3.14 -0.08 1.28; Si 0.01 -1.63 2.99"}, "cell 2": {"from_its_crystal_eV": -1.43, "charge_correction_in_that_eV": 0.65, "film's_bonds_changed": "none", "neighbours_Å": "H 2.40, H 2.43, H 2.85, Si 3.19, Si 3.24, Si 3.24, Si 3.29, Si 3.30, Si 3.30, Si 3.32", "cell's_moment_μB": 0, "atoms_within_3.6_Å_of_the_guest_xyz": "H 2.11 -0.70 -0.90; H 1.81 0.18 1.61; H 1.61 -2.34 0.29; Si 1.03 0.65 2.83; H 2.31 2.06 0.15; Si -0.24 -1.25 -2.92; Si -0.73 2.64 -1.72; Si -2.74 -0.69 1.58; Si -0.85 -0.64 3.11; Si -1.02 -2.86 -1.31; Si -1.41 2.93 0.60; Si -1.52 0.73 -2.86; Si 2.03 -1.30 -2.28; Si 0.61 -3.47 0.20"}, "cell 3": {"from_its_crystal_eV": -2.14, "charge_correction_in_that_eV": 0.7, "film's_bonds_changed": {"broken": {"Si–Si": 4}, "made": {"Si–Si": 4}}, "neighbours_Å": "H 2.49, H 2.52, H 2.60, H 2.64, H 2.73, H 2.77, H 2.79, Si 3.24, Si 3.43", "cell's_moment_μB": 0, "atoms_within_3.6_Å_of_the_guest_xyz": "H -0.91 0.85 2.16; H 0.53 -2.25 1.01; H -1.09 -1.92 -1.38; H -1.78 -0.92 1.71; H 0.75 -1.18 -2.35; H -2.60 0.85 0.43; H 0.44 2.73 -0.35; Si 2.96 0.99 -0.86; Si -0.82 2.97 -1.16; Si -2.58 -1.68 -1.25; Si -0.99 1.42 -2.96; Si -2.85 -1.74 1.04; Si 0.54 -0.25 -3.51; Si -2.71 2.32 0.08"}}}}, "charges_with_no_value": {"+1": "In r²SCAN much of the spin lies in the film, away from the guest, in most or all of the cells."}, "doubts": ["Some of these results are doubtful; see the notes after them."], "notes_on_the_results": {"doubts": ["No lower charge than the stablest was tried.", "At charge 0 in cell 3, the film ends 0.25 eV lower in r²SCAN once the guest is taken out again, and that gain isn't counted.", "At charge 0, the cells' sites rank quite differently in PBEsol than in r²SCAN, so the mean there is probably too high, and its levels unsure.", "At charge +2 in cell 3, the film ends 1.07 eV lower in r²SCAN once the guest is taken out again, and that gain isn't counted.", "At charge +2, the cells' sites rank quite differently in PBEsol than in r²SCAN, so the mean there is probably too high, and its levels unsure."]}, "run_times": ["the guest's starting places, by geometry alone, 3 runs: 27 to 31 s each on 4 vCPUs (Intel Xeon).", "relaxations with a learned potential, and not DFT, 18 runs (121 atoms): 4 to 18 s each on one shared H100.", "relaxations at each charge, in r²SCAN at the searches' cutoff, in our DFT code, 3 runs (121 atoms): 1,042 to 3,561 s each on 8 vCPUs (AMD EPYC, Intel Xeon).", "single points in r²SCAN, then r²SCAN+rVV10, then PBEsol, with the search for lower states, in our DFT code, 9 runs (120 to 121 atoms): 88 to 656 s each on 8 vCPUs (AMD EPYC, AMD EPYC 9755, Intel Xeon, Intel Xeon 6975P-C).", "single points in HSE06, then DD-PBE0, with the search for lower states, in our DFT code, 3 runs (120 atoms): 24 to 35 s each on one H200.", "relaxations of the film with the guest taken out, in r²SCAN at the searches' cutoff, in our DFT code, 3 runs (120 atoms): 581 to 1,995 s each on 4 vCPUs (AMD EPYC, Intel Xeon).", "single points in r²SCAN, with the search for lower states, in our DFT code, 2 runs (120 atoms): 107 to 133 s each on 8 vCPUs (AMD EPYC 9755, Intel Xeon 6975P-C).", "single points in HSE06, then DD-PBE0, with the search for lower states, in our DFT code, 6 runs (121 atoms): 25 to 39 s each on one H100.", "the free atom in r²SCAN, in our DFT code (1 atoms): 42 s on 8 vCPUs (AMD EPYC).", "the free atom in r²SCAN+rVV10, in our DFT code (1 atoms): 44 s on 8 vCPUs (AMD EPYC).", "the free atom in PBEsol, in our DFT code (1 atoms): 8 s on 8 vCPUs (AMD EPYC).", "the free atom in HSE06, in our DFT code (1 atoms): 36 s on 8 vCPUs (AMD EPYC).", "the free atom in DD-PBE0, in our DFT code (1 atoms): 94 s on 8 vCPUs (Intel Xeon).", "the guest's own crystal, relaxed in r²SCAN, in our DFT code (1 atoms): 41 s on 8 vCPUs (AMD EPYC).", "the guest's own crystal, relaxed in r²SCAN+rVV10, in our DFT code (1 atoms): 44 s on 8 vCPUs (AMD EPYC).", "the guest's own crystal, relaxed in PBEsol, in our DFT code (1 atoms): 12 s on 8 vCPUs (AMD EPYC)."]}